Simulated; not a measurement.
{"formula": "Sc4Pd2ZnGa", "space_group": "R-3m", "property": "electric field gradients and quadrupole couplings", "method": {"name": "r²SCAN", "program": "our DFT code", "known_error": "In our tests on 74 crystals, 83 quadrupole couplings of various elements lay typically 10% from the measured ones, and within 25% four times in five, though small ones can be far off."}, "notes": ["The gradients are for atoms at rest. Vzz is the tensor's principal value of largest size. A coupling is the size of eQVzz/h, for the isotope's tabulated quadrupole moment Q (Stone, IAEA, INDC(NDS)-0833, 2021). A site's number counts its element's sites in the structure's order.", "The gradient at Pd is what is left of large parts that cancel. In our repeats of gradients over 0.3 × 10²¹ V/m² that passed our other checks, our DFT code's and VASP's sizes differed by over a quarter at 3 of 36 sites of Pd and 12 of 55 of Pt."], "caution": "Some of these results are doubtful; see the notes after them.", "values": {"sites": {"Sc1": {"Vzz_1e21_V_per_m2": 0.16, "asymmetry": 0.0, "isotope": "45Sc", "quadrupole_coupling_size_MHz": 0.834, "highest_NQR_line_MHz": 0.179}, "Sc2": {"Vzz_1e21_V_per_m2": -0.23, "asymmetry": 0.0, "isotope": "45Sc", "quadrupole_coupling_size_MHz": 1.22, "highest_NQR_line_MHz": 0.262}, "Pd": {"Vzz_1e21_V_per_m2": -0.13, "asymmetry": 0.0, "isotope": "105Pd", "quadrupole_coupling_size_MHz": 2.14, "highest_NQR_line_MHz": 0.642}, "Zn": {"Vzz_1e21_V_per_m2": -0.28, "asymmetry": 0.0, "isotope": "67Zn", "quadrupole_coupling_size_MHz": 0.813, "highest_NQR_line_MHz": 0.244}, "Ga": {"Vzz_1e21_V_per_m2": 0.11, "asymmetry": 0.0, "Vzz_axis": "along c (towards a neighbouring Sc)", "isotope": "69Ga", "quadrupole_coupling_size_MHz": 0.442, "highest_NQR_line_MHz": 0.221}}}, "structure": {"cell": {"a": 4.693, "c": 23.018}, "sites": [["Sc", "6c", 0, 0, 0.1246], ["Sc", "6c", 0, 0, 0.3746], ["Pd", "6c", 0, 0, 0.2505], ["Zn", "3a", 0, 0, 0], ["Ga", "3b", 0, 0, 0.5]], "relaxed_in": "r²SCAN", "starting_structure": "a calculated one from the Alexandria database"}, "ground_state": {"method": "r²SCAN", "program": "our DFT code", "energy_above_hull_meV_per_atom": 23, "magnetic_order": "none"}, "notes_on_the_results": {"notes": ["By Löwdin's projections, Ga's p orbital along the axis of Vzz holds 1.00 electrons, and the two across it 0.99 each on average. These counts move charge from anions to cations, so they compare only between sites with like neighbours, and to about 0.03 electron. In our tests an imbalance of under 0.2 electron followed the gradient poorly.", "At Sc1, Sc2, Pd and Zn, a coarser mesh of k-points may change the gradient by up to a quarter, or by 0.04 × 10²¹ V/m² where it is small."]}, "run_times": {"this_property": ["Our DFT code, r²SCAN single point with electric field gradients, 2 runs (8 atoms): 10 s (1,372 k-points) and 16 s (2,916 k-points) on 16 vCPUs (AMD EPYC).", "Our DFT code, r²SCAN single point (8 atoms, 784 k-points): 20 s on 4 vCPUs (AMD EPYC).", "Together these used 8.3 vCPU-minutes."]}}